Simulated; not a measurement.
{"formula": "CsMnScCl6", "space_group": "P312", "property": "relaxed structure and formation energy", "method": {"name": "r²SCAN+U+rVV10 (U = 1.7 eV on Mn)", "program": "dft", "known_error": "On oxides and halides with a U in our tests, it missed measured formation enthalpies by 0.03 eV per atom and volumes by 2% on average. Its competing phases and elements may have used any of our builds. Put on one zero, their energies agreed within 0.13 meV per atom in nine of ten, but about one magnetic run in fifty ended in another state."}, "notes": ["A learned potential took the relaxation's first steps, and DFT finished it. No distortion of lower symmetry was looked for, except any that an order of spins or orbitals brings, so the crystal may be unstable against one.", "The hull is built from a list of measured and predicted phases of these elements, in the same method. Most of those were relaxed by a learned potential and then loosely by DFT, which in a few left the potential's cell as it was.", "The energies of the metals with a U, and of O₂, F₂ and Cl₂, each have a shift that is fitted to measured formation enthalpies.", "Our list of phases has no other structure of this formula, so none was compared.", "In our tests on five chlorides and bromides, the gap in r²SCAN with a U was up to 1.5 eV too narrow.", "r²SCAN+U+rVV10 can choose the wrong magnetic order, or give one to a crystal that really has none."], "caution": "Some of these results are doubtful; see the notes after them.", "values": {"formation_energy_eV_per_atom": -2.155, "energy_above_hull_meV_per_atom": 32, "band_gap_eV": 3.53, "gap_is_direct": true, "least_direct_gap_eV": 3.53, "density_g_per_cm3": 2.6, "volume_Å3_per_atom": 31.6, "magnetic_order": "ferromagnetic", "kind_of_order_is_decided_in_this_method": false, "net_moment_μB_per_formula_unit": 5.0, "dimensions_of_bonding": 3, "is_polar": false, "nearest_neighbours_Å": {"Sc–Cl": 2.49, "Mn–Cl": 2.54, "Cs–Cl": 3.42}, "neighbours": {"Cs": "6 Cl at 3.42 Å [CsCl₆ octahedron, angles 75 to 105°]", "Mn": "6 Cl at 2.54 Å [MnCl₆ octahedron, angles 82 to 97°]", "Sc": "6 Cl at 2.49 Å [ScCl₆ octahedron, angles 84 to 97°]", "Cl": "1 Sc at 2.49 Å, 1 Mn at 2.54 Å (Sc–Cl–Mn 97°) and 1 Cs at 3.42 Å"}, "shortest_distances_of_other_pairs_Å": {"Mn–Sc": 3.76}, "lowest_mixture_of_other_formulas": [{"formula": "Cs3Sc2Cl9", "space_group": "R-3c", "share_of_atoms": 0.518, "formation_energy_eV_per_atom": -2.475, "structure_is_from": "the Materials Project"}, {"formula": "MnCl2", "space_group": "R-3m", "share_of_atoms": 0.333, "formation_energy_eV_per_atom": -1.635, "structure_is_from": "the Materials Project"}, {"formula": "ScCl3", "space_group": "R-3", "share_of_atoms": 0.148, "formation_energy_eV_per_atom": -2.426, "structure_is_from": "the Materials Project"}], "energy_above_that_mixture_meV_per_atom": 32}, "structure": {"cell": {"a": 6.518, "c": 7.732}, "sites": [["Cs", "1a", 0, 0, 0], ["Mn", "1d", "1/3", "2/3", 0.5], ["Sc", "1f", "2/3", "1/3", 0.5], ["Cl", "6l", 0.3734, 0.0052, 0.3137]], "relaxed_in": "r²SCAN+U+rVV10 (U = 1.7 eV on Mn)", "before_relaxation": {"source": "a calculated one from the Alexandria database", "space_group": "P312", "cell": {"a": 6.632, "c": 7.81}, "sites": [["Cs", "1a", 0, 0, 0], ["Mn", "1d", "1/3", "2/3", 0.5], ["Sc", "1f", "2/3", "1/3", 0.5], ["Cl", "6l", 0.3814, 0.0041, 0.3145]]}}, "notes_on_the_results": {"notes": ["Another state ties with parallel spins, which are shown by convention.", "The lowest orders that were compared lie within 1 meV per magnetic atom of each other, so in this method the crystal would order only below about 10 K, if at all, unless other pairs of spins couple more strongly.", "Through its 6 Cl, Mn shares edges with 3 Sc. Through its 6 Cl, Sc shares edges with 3 Mn. That count leaves out Cs.", "The formation energy is relative to bcc Cs, Mn's fitted energy, hcp Sc (ferromagnetic in r²SCAN+rVV10, unlike the real metal; the moments lower that metal by about 40 meV per Sc atom) and Cl₂'s fitted energy.", "The magnetic order is undecided, since the lowest states are too close to rank with confidence.", "The gap depends on the order: in r²SCAN+U+rVV10 and on the same k-points, another state, with opposed spins and no net moment, has a gap that is 0.06 eV wider.", "Occupations of the d shells' natural orbitals, out of 1 for each spin, with U = 1.7 eV on Mn: Mn, majority 1.00 × 3, 0.99 × 2 and minority 0.09 × 2, 0.02 × 3.", "The band gap is direct, at a point near k = (0, 0, 0.08). Both edges of the gap belong to the majority spin. The valence bands are as high at a point near k = (0.67, −0.33, 0.25), to within 0.01 eV. Here k is in the reciprocal axes of the conventional cell."]}, "run_times": {"relaxation_and_ground_state": ["The learned potential PET-OMat, first guess at the structure, which DFT may not use (9 atoms): 8 s on 4 vCPUs (AMD EPYC).", "r²SCAN+U+rVV10 single point, 5 runs (spin-polarised): from 13 s (9 atoms, 48 k-points, light settings) to 45 s (18 atoms, 32 k-points, light settings) on 4 vCPUs (Intel Xeon), summing to 2.4 min.", "r²SCAN+U+rVV10 single point, 4 runs (spin-polarised): from 10 s (18 atoms, 24 k-points, light settings) to 29 s (18 atoms, 96 k-points) on 16 vCPUs (Intel Xeon), summing to 70 s.", "r²SCAN+U+rVV10 relaxation (9 atoms, 48 k-points, spin-polarised, 6 steps): 7 s on 16 vCPUs (AMD EPYC).", "r²SCAN+U+rVV10 single point with band energies, 3 runs (9 atoms, 192 k-points, spin-polarised): from 9 s (bands at 7 k-points) to 17 s (bands at 10 k-points) on 16 vCPUs, summing to 37 s.", "Together these used 40 vCPU-minutes."]}}